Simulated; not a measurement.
{"property": "formation energy and charge levels of a defect in a 2D semiconductor or insulator", "host": "monolayer PdSe₂ (pentagonal)", "formula": "PdSe2", "defect": "an adatom of Si", "symbol": "Si_ad", "series": ["Adatoms on monolayer PdSe₂, with what is put in changing", "Monolayers with Si as an adatom, with the host changing"], "method": "Plane-wave PAW DFT in our DFT code, on a free-standing monolayer that repeats only in its plane, with no symmetry and no vibrations. r²SCAN+rVV10 made 113 rough relaxations in a cell of 48 sites at one k-point, from different sites, remade bonds, random moves and net spins, and from the lowest neutral shapes among 120 relaxations in a learned potential. The search had no starts from the learned potential PET-MAD. In 3,051 other cases its starts gave a neutral form over 0.1 eV (4% of a typical gap) below the other first starts' in 1.0%, and such a form of another defect in 2.4%. That test covered only neutral states. r²SCAN+rVV10 relaxed the lowest few at each charge in the main cell of 72 sites at Γ, and HSE06, which has no dispersion here, relaxed the lowest few of those, and each charge's shape at the next. r²SCAN+rVV10 also tried HSE06's lowest. rev-vdW-DF2 relaxed only r²SCAN+rVV10's lowest, or failing that HSE06's. Each of these three functionals has its own lattice, which is held. Forces were brought under 0.025 eV/Å. The charges from −2 to +2 were tried. The screened hybrid is a single point on HSE06's structure. It is r²SCAN with a share of exact exchange that follows the sheet's calculated screening, from 7% at short range to 100% at long range. Spin–orbit coupling is only in the values that name it, which are single points with any moment along the normal. Each listed charge's lowest state in the main cell was tested by our DFT code's search for lower electronic states. A charged cell is corrected to a lone defect by our own form of the dielectric-slab correction (after Komsa and others, Phys. Rev. X 4, 031044), with r²SCAN+rVV10's static polarisabilities and the far atoms' potentials.", "lab_check_and_known_error": "This kind missed its lab check for levels, sites and ionisation energies, and passed it for the type of doping. The levels were measured by tunnelling in Mo and W dichalcogenides on substrates, while these sheets are free, and are themselves uncertain by 0.1 to 0.35 eV. With spin–orbit shifts added, HSE06's one-electron levels missed 21 measured depths by 0.30 eV on average (14% of the gap, against a mark of 10%), mostly by being shallower, and ordered 87% of clearly different pairs rightly. Its charge transition levels missed 12 by 0.29 eV (15%), the screened hybrid's by 0.27 (14%), and both ordered only 55% rightly. HSE06 had the measured type of doping in 24 of 26 cases, and the site, shape or spin in 10 of 14, some of them measured on thicker crystals, and two hosts' ionisation energies missed by 3% on average. Before doubtful measurements were set aside those were 25 of 29, 10 of 15 and, for three hosts, 6%. No formation energy was checked against a measurement. In r²SCAN+rVV10, and mostly in Mo and W dichalcogenides, a cell about twice as large moved formation energies and levels by 0.02 eV on average (under 1% of the mean energy or gap), though a shallow carrier's can move by 0.2. In that functional VASP repeated 49 formation energies to 0.02 eV on average (0.7% of their mean size), and 99 levels to under 0.01 eV (0.3% of the gap). In 59 cases from across this kind, a search with three times the starts found an HSE06 state that was over 0.1 eV lower (4% of a typical gap) at 10 of 195 charges, by up to 0.85 eV, though at none in a Mo or W dichalcogenide.", "definitions": "A defect counts as named while its guests stay near their sites and no other atom leaves its own by most of a bond. Other defects of the same atoms, such as swaps, weren't searched in full. Charge transition levels are thermodynamic, between the lowest shapes and spins found at each charge, and include the weakly screened energy of charging a sheet in vacuum. Of the band gaps, only the screened hybrid's and G₀W₀'s have that energy too, so a level just beyond another method's edge (a negative depth) can be inside a free sheet's gap. The screened hybrid's depths can be a few tenths of an eV too large, as its gap is mostly wider than G₀W₀'s and lacks spin–orbit coupling. A substrate or a dielectric would narrow the gap, and make donors and acceptors shallower. A carrier spreads over the cell if its mean weight on the outer half of the atoms is over 60% of that on all. A charge that is only such a carrier isn't counted, and a method that doesn't hold a charge has no value for its levels. A defect that is positive at mid-gap acts as a donor, and one that is negative as an acceptor, while a neutral one may still be a deep trap. There two charges are given where a level lies within 0.1 eV, and a neutral defect's spread carrier counts as given up. The screening length is 2π times the in-plane polarisability. One-electron levels are Kohn–Sham eigenvalues above that method's valence band, aligned by the far atoms with no charge correction. They're among the ten bands on either side of the last filled one, less those that spread over the cell. Without spin or spin–orbit coupling each holds two electrons. HSE06's solid reservoirs have r²SCAN+rVV10's cells, which are scaled to its own minimum unless they hold layers, chains or molecules. In a limit that is rich in one of the host's elements, the monolayer sets the other's, and no further compound is considered. A method in which the monolayer is unstable against its elements has no such limits. Heights count from the bent sheet, and nearest atoms are in Å from the defect's middle, with z along the normal. Moments are Hirshfeld's. A small v is a vacancy.", "notes": ["HSE06 suits metals poorly, so its formation energies that rest on metallic Pd are less sure, though the levels don't rest on that. In HSE06, r²SCAN+rVV10 and rev-vdW-DF2 that metal has a cohesion of about 3.0, 4.4 and 4.0 eV an atom.", "In HSE06 the level to the charge +2 lies well inside the valence band, and isn't listed.", "In HSE06 the level to the charge +1 lies well inside the valence band, and isn't listed.", "In HSE06 the level to the charge -2 lies well inside the conduction band, and isn't listed."], "host_values": {"lattice_constants_Å": {"HSE06": [5.681, 5.846], "r²SCAN+rVV10": [5.642, 5.846], "rev-vdW-DF2": [5.678, 5.882]}, "bonds_in_HSE06_Å": {"Se–Se": [2.37], "Pd–Se": [2.43, 2.44]}, "band_gap_eV": {"HSE06": 2.21, "screened hybrid": 2.8, "r²SCAN+rVV10": 1.61, "rev-vdW-DF2": 1.39, "r²SCAN+rVV10 with spin–orbit coupling": 1.6, "G₀W₀ from r²SCAN, on HSE06's structure": 2.54}, "valence_band_from_the_vacuum_eV": {"HSE06": -5.97, "screened hybrid": -6.3, "r²SCAN+rVV10": -5.61, "rev-vdW-DF2": -5.6, "r²SCAN+rVV10 with spin–orbit coupling": -5.61}, "static_screening_length_in_r²SCAN+rVV10_Å": 28.5, "formation_energy_eV_per_formula_unit": {"HSE06": -1.3, "r²SCAN+rVV10": -0.51, "rev-vdW-DF2": -0.38}}, "states": [{"charge": 0, "method": "HSE06", "net_spin_μB": 0, "structure": "One Se lies 1.55 Å outwards and 0.82 Å sideways from a site of Se, with 1 Si at 2.18 Å and 1 Pd at 2.51 Å. From it, that site's other neighbours are 1 Se at 3.81 Å and 1 Pd at 3.96 Å. One Si lies 0.30 Å inwards and 0.23 Å sideways from a site of Se, with 2 Se at 2.18 and 2.28 Å and 2 Pd at 2.27 and 2.62 Å. The sheet bends by 0.3 Å across the cell.", "Bader_charges_e": ["Se -0.81", "Si +1.70"], "nearest_atoms": ["Se -0.42 -0.32 -2.41", "Si 0.42 0.32 -0.50", "Pd 0.89 2.45 0.09", "Se 1.41 -1.29 0.78", "Pd -2.03 -0.61 -0.50", "Se -1.38 -2.89 -1.03", "Se 3.05 1.70 0.88", "Se -1.25 3.12 -0.88", "Se -2.56 1.63 0.40", "Pd 3.66 -0.52 0.10", "Pd 0.82 -3.49 -0.12"], "next_states_found": [{"higher_by_eV": {"HSE06": 0.11}, "net_spin_μB": 0, "structure": "One Se lies 1.51 Å outwards and 0.86 Å sideways from a site of Se, with 1 Si at 2.17 Å and 1 Pd at 2.51 Å. From it, that site's other neighbours are 1 Se at 3.82 Å and 1 Pd at 3.99 Å. One Si lies 0.29 Å inwards and 0.25 Å sideways from a site of Se, with 2 Se at 2.17 and 2.29 Å and 2 Pd at 2.26 and 2.62 Å. The sheet bends by 0.3 Å across the cell."}, {"higher_by_eV": {"HSE06": 1.17}, "net_spin_μB": 0, "structure": "One Si lies 0.39 Å beyond the sheet's outer plane of atoms, in line with a site of Se on the sheet's far side along the normal, with 2 Se at 2.32 and 2.36 Å and 2 Pd at 2.56 and 2.61 Å. Of the host's atoms, these have drawn apart: Se–Se from 2.37 to 3.55 Å. The sheet bends by 0.4 Å across the cell."}]}, {"charge": -1, "method": "HSE06", "net_spin_μB": 1, "structure": "One Se lies 1.74 Å outwards and 0.78 Å sideways from a site of Se, with 1 Si at 2.19 Å and 1 Pd at 2.84 Å. From it, that site's other neighbours are 1 Se at 3.85 Å and 1 Pd at 3.96 Å. One Si lies 0.26 Å inwards and 0.11 Å sideways from a site of Se, with 2 Se at 2.19 and 2.32 Å and 2 Pd at 2.30 and 2.39 Å.", "largest_moments_μB": ["Se 0.35", "Pd 0.30", "Se 0.06", "Se 0.06"], "Bader_charges_e": ["Se -0.88", "Si +1.69"], "charge_correction_eV": 0.71, "nearest_atoms": ["Se -0.30 -0.31 -2.50", "Si 0.30 0.31 -0.48", "Pd 0.91 2.46 0.06", "Se 1.51 -1.21 0.78", "Pd -1.94 -0.48 -0.19", "Se -1.27 -2.75 -0.82", "Se -1.27 3.14 -0.76", "Se -2.53 1.73 0.66", "Se 3.09 1.70 0.80", "Pd 3.74 -0.50 0.04"], "next_states_found": [{"higher_by_eV": {"HSE06": 0.33}, "net_spin_μB": 1, "structure": "One Se lies 1.49 Å outwards and 0.74 Å sideways from a site of Se, with 1 Si at 2.18 Å and 1 Pd at 2.49 Å. From it, that site's other neighbours are 1 Se at 3.82 Å and 1 Pd at 3.97 Å. One Si lies 0.09 Å inwards and 0.67 Å sideways from a site of Se, with 3 Se at 2.18, 2.30 and 2.39 Å and 1 Pd at 2.23 Å. Of the host's atoms, these have drawn apart: Se–Se from 2.37 to 2.95 Å. The sheet bends by 0.4 Å across the cell."}]}], "lowest_neutral_shapes_of_the_search": [{"method": "r²SCAN+rVV10, roughly, in the small cell", "above_the_lowest_eV": 0.0, "net_spin_μB": 0, "structure": "One Se lies 1.54 Å outwards and 0.82 Å sideways from a site of Se, with 1 Si at 2.19 Å and 1 Pd at 2.52 Å. From it, that site's other neighbours are 1 Se at 3.83 Å and 1 Pd at 3.96 Å. One Si lies 0.35 Å inwards and 0.20 Å sideways from a site of Se, with 2 Se at 2.19 and 2.29 Å and 2 Pd at 2.27 and 2.57 Å. The sheet bends by 0.3 Å across the cell."}, {"method": "r²SCAN+rVV10, roughly, in the small cell", "above_the_lowest_eV": 0.08, "net_spin_μB": 0, "structure": "One Se lies 1.49 Å outwards and 0.83 Å sideways from a site of Se, with 1 Si at 2.18 Å and 1 Pd at 2.52 Å. From it, that site's other neighbours are 1 Se at 3.82 Å and 1 Pd at 4.01 Å. One Si lies 0.35 Å inwards and 0.23 Å sideways from a site of Se, with 2 Se at 2.18 and 2.30 Å and 2 Pd at 2.26 and 2.56 Å. The sheet bends by 0.3 Å across the cell."}, {"method": "r²SCAN+rVV10, roughly, in the small cell", "above_the_lowest_eV": 0.97, "net_spin_μB": 0, "structure": "One Se lies 1.54 Å outwards and 0.95 Å sideways from a site of Se, with 1 Si at 2.33 Å and 1 Se at 2.39 Å. From it, that site's other neighbours are 2 Pd at 3.86 and 3.92 Å. One Si lies 0.23 Å inwards and 0.44 Å sideways from a site of Se, with 2 Pd at 2.28 Å and 2 Se at 2.33 and 2.38 Å. The sheet bends by 0.5 Å across the cell."}, {"method": "r²SCAN+rVV10, roughly, in the small cell", "above_the_lowest_eV": 1.0, "net_spin_μB": 0, "structure": "One Si lies 0.33 Å beyond the sheet's outer plane of atoms, in line with a site of Se on the sheet's far side along the normal, with 2 Se at 2.34 and 2.36 Å and 2 Pd at 2.49 and 2.55 Å. Of the host's atoms, these have drawn apart: Se–Se from 2.39 to 3.58 Å. The sheet bends by 0.3 Å across the cell."}], "run_times": ["r²SCAN+rVV10 single point in our DFT code (48 atoms): 26 s on 4 vCPUs (AMD EPYC).", "r²SCAN+rVV10 rough relaxations of the search, up to eight in turn, in our DFT code, 20 runs (49 atoms): 95 to 3,658 s each on 4 vCPUs (AMD EPYC 9755).", "relaxations with a learned potential, and not DFT (49 atoms): 5 s on one shared H100.", "r²SCAN+rVV10 single point in our DFT code, 7 runs (72 to 73 atoms): 30 to 200 s each on 16 vCPUs (AMD EPYC, AMD EPYC 9755).", "r²SCAN+rVV10 relaxation in our DFT code, 13 runs (73 atoms): 117 to 512 s each on 16 vCPUs (AMD EPYC 9755).", "HSE06 single point in our DFT code (72 atoms): 16 s on one H200.", "HSE06 relaxation in our DFT code, 17 runs (73 atoms): 13 to 31 s each on one H100.", "HSE06 search for a lower electronic state in our DFT code, 5 runs (73 atoms): 30 to 52 s each on one H100.", "r²SCAN+rVV10 search for a lower electronic state in our DFT code, 6 runs (73 atoms): 320 to 381 s each on 16 vCPUs (AMD EPYC 9755).", "screened hybrid single point in our DFT code (72 atoms): 26 s on one H200.", "screened hybrid single point with a search for a lower electronic state in our DFT code, 5 runs (73 atoms): 42 to 90 s each on one H100.", "rev-vdW-DF2 single point in our DFT code (72 atoms): 23 s on 16 vCPUs (AMD EPYC).", "rev-vdW-DF2 relaxation with a search for a lower electronic state in our DFT code, 5 runs (73 atoms): 103 to 291 s each on 16 vCPUs (AMD EPYC 9755).", "r²SCAN+rVV10 spin–orbit single point in our DFT code (72 atoms): 11 s on one H200.", "r²SCAN+rVV10 spin–orbit single point with a search for a lower electronic state in our DFT code, 5 runs (73 atoms): 17 to 31 s each on one H100."]}